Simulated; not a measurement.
{"material": "amorphous SiO₂/largely crystalline HfO₂ with an oxide layer of 50% Ba and 50% In", "family": "dipole layers between amorphous silica and largely crystalline hafnia", "design": {"dopant": "In", "codopant": "Ba", "share": 50}, "added_cations_1e14_per_cm2": {"Ba": 3.63, "In": 3.63}, "method": "Learned potentials made this structure. NEP89 quenched the two films, and PET-MAD relaxed them, and then, with every mass set to 25 u, melted the middle of the stack at 5000 K, held it at 3200 K for 4.5 ps, cooled it to 1400 K in 9 ps and then to 100 K, and relaxed it. r²SCAN at 500 eV (PAW, Γ point, dipole correction) then relaxed it for up to 12 steps, towards 0.12 eV/Å. Atoms tagged 0 stayed where the potentials put them, and those tagged 2 moved as one body. The undoped stacks' and crystalline oxides' values were calculated beforehand in the DFT code, with the same PAW files. A threshold shift is the vacuum step of a blank, which is the same stack with a layer of HfO₂, less this stack's.", "check_against_measurements": "This method missed its check: for six elements, differences between mean shifts were 0.32 V off, where 0.25 was allowed and predicting no change gives 0.44. That supports a large change's direction, and not its size. The other quantities are unchecked. No measured shift was compared for Ba. No measured shift was compared for In.", "limits": "There is no silicon channel, gate metal or fixed charge, and the layer was put at the interface by hand. The potentials have no explicit long-range electrostatics. PET-MAD's energies favour large dipoles more than r²SCAN's do, so it probably exaggerates differences between layers. The slab's free faces can set its gap. The melt's height is fixed by an assumed volume for each oxide, which the added thickness mostly repeats.", "note": "This is one small glass. Its step scatters from glass to glass by 0.6 to 1.2 V, depending on the layer, so only the mean of many is a prediction. A state's shares are as the DFT code divides it among the atoms, and another division would give other shares.", "zero_of_the_shifts": "The blank only adds HfO₂ to HfO₂, which should shift nothing, yet its vacuum step lies 0.26 ± 0.05 V from that of the stack with no layer, for an unknown cause. So the zero of these shifts is unsure by about that much, and those from the blank were mostly more negative than the measured ones.", "threshold_shift_of_all_cells_V": {"mean": -0.942, "standard_error": 0.076, "cells": 127, "mean_from_the_stack_with_no_layer": -0.672}, "r2SCAN": {"vacuum_step_hafnia_less_silica_eV": 0.471, "slab_gap_eV": 2.944, "highest_filled_state_shares": {"O": 0.95, "Si": 0.0, "Hf": 0.04, "Ba": 0.0, "In": 0.0}, "lowest_empty_state_shares": {"O": 0.58, "Si": 0.05, "Hf": 0.02, "Ba": 0.06, "In": 0.29}, "threshold_shift_V": -2.02, "largest_force_left_eV_per_angstrom": 0.106, "dopants": {"Ba": {"effective_coordination_number": 4.44, "oxygen_bond_angstrom": 2.629, "share_of_its_oxygens_on_Si": 0.56, "share_of_its_oxygens_on_Hf": 0.44}, "In": {"effective_coordination_number": 4.4, "oxygen_bond_angstrom": 2.11, "share_of_its_oxygens_on_Si": 0.43, "share_of_its_oxygens_on_Hf": 0.43}}, "Si_O_Si_bridges": 43, "oxygens_on_one_Si": 10, "O_O_bonds": 0}, "structure_from_the_learned_potentials": {"cell_angstrom": [10.5, 10.5, 29.0], "elements": "O O Si O O O O O O O Si O O O Si Si O O Si Si O O Si Si O O Si O Si Si O Si Si Si Si Si O Si Si O Si O Si O O O O O Si O O O O O O Si O O O O O O O Si O O Si O O O O O Hf O O Hf O O O O O Hf Hf Hf O Hf O O O O Hf O O O Hf O O Hf Hf O O O O O O O Hf O O O Hf Hf Hf O O O O O O O O Hf O O O Hf Hf Hf O Hf O Hf O O Hf O O O O Hf Hf Hf O O O O O Ba O In Ba In In O O O In O Ba O Ba O", "tags": "010111010010110100001001011111000111000000000101000011110111110111111000211212212211112222212211112211211212211121122121221121121222211211221221111111111111111111", "positions_angstrom": [[8.918, 8.432, 8.205], [1.408, 8.548, 12.564], [9.775, 1.052, 6.971], [8.123, 10.212, 9.941], [9.594, 7.901, 10.671], [5.81, 0.5, 10.859], [4.837, 8.443, 7.803], [9.92, 3.139, 13.384], [6.283, 1.078, 8.419], [0.777, 1.049, 6.384], [6.364, 7.924, 11.844], [5.702, 6.305, 5.375], [9.712, 9.94, 12.821], [4.751, 6.468, 9.765], [7.134, 6.383, 6.247], [4.467, 10.126, 11.08], [3.78, 4.45, 5.12], [2.109, 9.531, 5.259], [1.842, 8.138, 6.1], [5.511, 2.351, 7.773], [8.543, 7.825, 20.035], [2.535, 3.349, 7.073], [4.111, 5.93, 5.77], [7.958, 3.857, 10.235], [6.579, 3.515, 7.55], [0.796, 10.423, 10.683], [0.552, 1.273, 9.793], [3.937, 4.758, 11.61], [0.747, 10.017, 12.288], [8.455, 8.614, 9.772], [4.159, 5.885, 7.394], [8.142, 3.76, 7.272], [2.794, 3.078, 8.642], [2.873, 1.258, 13.308], [2.754, 4.406, 12.699], [10.36, 3.596, 11.935], [8.94, 2.442, 6.672], [2.239, 0.499, 5.957], [9.228, 8.556, 6.614], [8.087, 7.658, 5.845], [5.133, 6.892, 8.237], [8.111, 5.044, 6.247], [3.501, 2.99, 5.809], [4.367, 2.756, 8.842], [4.866, 2.257, 6.299], [0.048, 2.398, 10.847], [2.849, 6.98, 5.451], [6.481, 4.531, 10.433], [3.508, 9.333, 8.132], [3.264, 0.193, 7.238], [6.653, 6.576, 7.789], [2.259, 8.384, 7.669], [7.358, 8.331, 13.046], [1.238, 4.55, 12.006], [2.933, 2.873, 13.178], [3.224, 10.242, 15.952], [0.204, 7.961, 6.157], [2.254, 4.364, 9.388], [7.681, 2.252, 10.439], [4.98, 8.793, 11.844], [3.584, 0.55, 12.031], [3.5, 0.801, 14.707], [8.663, 4.085, 8.783], [7.017, 0.878, 9.864], [3.642, 9.687, 9.716], [9.072, 4.442, 11.277], [5.258, 5.457, 10.976], [1.941, 1.745, 9.124], [1.349, 0.745, 13.184], [9.102, 10.183, 6.362], [2.8, 1.732, 5.026], [9.939, 0.973, 8.591], [10.314, 7.973, 23.547], [5.121, 2.565, 20.065], [10.467, 2.498, 18.035], [6.814, 2.725, 23.549], [10.346, 5.114, 18.326], [1.567, 4.019, 23.921], [3.314, 1.25, 22.16], [4.957, 5.112, 20.358], [10.312, 9.225, 21.963], [3.314, 2.724, 23.547], [5.192, 1.173, 18.438], [10.216, 9.004, 19.799], [3.342, 4.952, 18.304], [8.586, 6.348, 18.545], [8.564, 1.58, 23.974], [3.314, 6.501, 22.162], [6.815, 6.5, 22.161], [8.562, 9.268, 23.921], [8.564, 5.388, 22.449], [8.581, 2.59, 19.771], [10.315, 6.502, 22.158], [1.563, 1.578, 23.972], [1.403, 1.155, 18.496], [2.806, 5.455, 13.94], [10.334, 6.75, 14.182], [10.338, 3.74, 19.799], [3.314, 7.974, 23.549], [5.064, 1.578, 23.973], [1.731, 10.374, 20.109], [5.162, 6.244, 16.623], [10.314, 1.251, 22.161], [3.318, 2.024, 18.353], [8.613, 5.117, 20.283], [5.065, 6.828, 23.973], [5.045, 6.429, 18.748], [6.813, 9.224, 21.965], [10.313, 3.975, 21.967], [1.946, 0.138, 16.832], [6.899, 9.062, 19.808], [8.59, 1.321, 18.049], [6.815, 7.973, 23.548], [1.587, 5.148, 20.258], [1.505, 7.861, 20.094], [5.06, 4.019, 23.922], [8.561, 4.02, 23.923], [6.677, 2.547, 18.025], [6.814, 1.251, 22.162], [4.921, 10.384, 20.044], [8.566, 6.828, 23.974], [5.064, 0.138, 22.448], [8.534, 10.305, 20.397], [10.14, 10.452, 18.383], [3.314, 3.974, 21.963], [3.319, 3.614, 19.843], [6.838, 3.652, 19.902], [1.563, 0.138, 22.446], [4.961, 3.564, 15.682], [5.064, 5.388, 22.449], [5.063, 9.268, 23.922], [8.563, 0.139, 22.448], [6.814, 3.973, 21.965], [8.227, 5.605, 16.557], [3.299, 8.882, 19.933], [1.562, 9.269, 23.919], [6.976, 10.449, 18.268], [6.724, 5.127, 18.581], [3.314, 9.223, 21.964], [10.314, 2.724, 23.549], [1.532, 6.428, 18.566], [1.563, 5.388, 22.449], [1.563, 6.828, 23.974], [5.11, 7.88, 20.194], [6.792, 7.655, 18.249], [8.533, 1.705, 16.151], [5.894, 6.395, 12.127], [8.275, 1.288, 13.774], [3.327, 7.601, 18.368], [3.558, 5.025, 16.05], [6.085, 8.408, 15.868], [9.434, 7.868, 12.79], [6.555, 4.41, 16.565], [7.035, 7.977, 10.333], [10.292, 7.587, 18.234], [1.525, 2.6, 20.075], [1.762, 7.402, 14.557], [3.185, 8.742, 15.287], [1.484, 6.498, 9.961], [1.799, 6.131, 16.392], [10.265, 4.412, 15.718], [4.559, 10.368, 16.908]]}, "structure_after_r2SCAN": {"cell_angstrom": [10.5, 10.5, 29.0], "elements": "O O Si O O O O O O O Si O O O Si Si O O Si Si O O Si Si O O Si O Si Si O Si Si Si Si Si O Si Si O Si O Si O O O O O Si O O O O O O Si O O O O O O O Si O O Si O O O O O Hf O O Hf O O O O O Hf Hf Hf O Hf O O O O Hf O O O Hf O O Hf Hf O O O O O O O Hf O O O Hf Hf Hf O O O O O O O O Hf O O O Hf Hf Hf O Hf O Hf O O Hf O O O O Hf Hf Hf O O O O O Ba O In Ba In In O O O In O Ba O Ba O", "tags": "010111010010110100001001011111000111000000000101000011110111110111111000211212212211112222212211112211211212211121122121221121121222211211221221111111111111111111", "positions_angstrom": [[8.918, 8.432, 8.205], [1.4, 8.458, 12.36], [9.775, 1.052, 6.971], [8.131, 10.21, 9.92], [9.494, 7.831, 10.635], [5.83, 0.439, 10.848], [4.837, 8.443, 7.803], [9.882, 2.976, 13.25], [6.283, 1.078, 8.419], [0.777, 1.049, 6.384], [6.261, 7.927, 11.774], [5.702, 6.305, 5.375], [9.693, 9.852, 12.741], [4.73, 6.461, 9.75], [7.134, 6.383, 6.247], [4.437, 10.14, 11.045], [3.78, 4.45, 5.12], [2.109, 9.531, 5.259], [1.842, 8.138, 6.1], [5.511, 2.351, 7.773], [8.405, 7.768, 19.648], [2.535, 3.349, 7.073], [4.111, 5.93, 5.77], [7.948, 3.853, 10.224], [6.579, 3.515, 7.55], [0.777, 10.384, 10.607], [0.571, 1.254, 9.755], [3.965, 4.6, 11.499], [0.721, 9.926, 12.198], [8.401, 8.603, 9.748], [4.159, 5.885, 7.394], [8.142, 3.76, 7.272], [2.794, 3.078, 8.642], [2.828, 1.237, 13.213], [2.723, 4.358, 12.556], [10.333, 3.55, 11.86], [8.94, 2.442, 6.672], [2.239, 0.499, 5.957], [9.228, 8.556, 6.614], [8.087, 7.658, 5.845], [5.133, 6.892, 8.237], [8.111, 5.044, 6.247], [3.501, 2.99, 5.809], [4.367, 2.756, 8.842], [4.866, 2.257, 6.299], [0.032, 2.399, 10.741], [2.849, 6.98, 5.451], [6.488, 4.544, 10.389], [3.508, 9.333, 8.132], [3.264, 0.193, 7.238], [6.653, 6.576, 7.789], [2.259, 8.384, 7.669], [7.258, 8.379, 12.95], [1.194, 4.507, 11.906], [2.798, 2.854, 13.132], [3.089, 10.138, 15.714], [0.204, 7.961, 6.157], [2.246, 4.375, 9.362], [7.655, 2.249, 10.436], [4.872, 8.786, 11.819], [3.568, 0.656, 11.892], [3.54, 0.739, 14.55], [8.663, 4.085, 8.783], [7.018, 0.866, 9.857], [3.619, 9.693, 9.696], [9.047, 4.435, 11.263], [5.232, 5.417, 10.93], [1.964, 1.726, 9.099], [1.343, 0.632, 13.103], [9.102, 10.183, 6.362], [2.8, 1.732, 5.026], [9.939, 0.973, 8.591], [10.16, 7.904, 23.155], [4.95, 2.491, 19.726], [10.312, 2.45, 17.681], [6.659, 2.656, 23.157], [10.19, 5.065, 17.99], [1.412, 3.95, 23.529], [3.159, 1.181, 21.768], [4.833, 5.034, 19.96], [10.158, 9.156, 21.571], [3.16, 2.655, 23.155], [5.029, 1.115, 18.141], [10.072, 8.947, 19.408], [3.228, 4.857, 17.926], [8.442, 6.29, 18.176], [8.41, 1.511, 23.582], [3.159, 6.432, 21.77], [6.661, 6.431, 21.769], [8.408, 9.2, 23.529], [8.41, 5.319, 22.057], [8.412, 2.542, 19.404], [10.16, 6.434, 21.766], [1.408, 1.509, 23.58], [1.238, 1.099, 18.132], [2.822, 5.514, 13.672], [10.282, 6.608, 13.943], [10.18, 3.675, 19.443], [3.16, 7.905, 23.157], [4.909, 1.509, 23.581], [1.582, 10.303, 19.699], [5.052, 6.176, 16.254], [10.159, 1.182, 21.769], [3.159, 1.968, 17.966], [8.44, 5.056, 19.898], [4.91, 6.759, 23.581], [4.912, 6.362, 18.374], [6.659, 9.155, 21.573], [10.159, 3.906, 21.575], [1.74, 0.073, 16.443], [6.751, 9.002, 19.435], [8.417, 1.267, 17.747], [6.661, 7.904, 23.156], [1.458, 5.069, 19.868], [1.361, 7.8, 19.718], [4.905, 3.95, 23.53], [8.406, 3.951, 23.531], [6.483, 2.489, 17.678], [6.66, 1.182, 21.77], [4.797, 10.318, 19.724], [8.412, 6.759, 23.582], [4.909, 0.069, 22.056], [8.378, 10.259, 19.98], [9.979, 10.403, 17.992], [3.159, 3.905, 21.572], [3.155, 3.535, 19.478], [6.657, 3.614, 19.523], [1.408, 0.069, 22.054], [4.885, 3.54, 15.214], [4.909, 5.319, 22.057], [4.909, 9.199, 23.53], [8.408, 0.07, 22.056], [6.659, 3.904, 21.574], [8.12, 5.56, 16.168], [3.16, 8.813, 19.55], [1.408, 9.2, 23.528], [6.81, 10.385, 17.875], [6.591, 5.064, 18.17], [3.16, 9.154, 21.572], [10.16, 2.655, 23.157], [1.378, 6.372, 18.211], [1.409, 5.32, 22.057], [1.408, 6.759, 23.582], [4.959, 7.813, 19.807], [6.648, 7.592, 17.888], [8.352, 1.755, 15.853], [5.823, 6.391, 12.08], [8.112, 1.203, 13.552], [3.18, 7.512, 17.998], [3.467, 4.932, 15.752], [5.947, 8.372, 15.576], [9.292, 7.817, 12.743], [6.466, 4.346, 16.153], [6.936, 8.016, 10.266], [10.153, 7.542, 17.839], [1.364, 2.523, 19.71], [1.682, 7.306, 14.35], [3.084, 8.679, 14.986], [1.445, 6.571, 10.092], [1.675, 6.02, 16.084], [10.152, 4.226, 15.507], [4.336, 10.177, 16.766]]}, "run_times": ["melt and quench of 2 cells with the learned potential PET-MAD, 64 runs (162 atoms): 2,210 to 11,181 s each on 4 vCPUs (AMD EPYC, Intel Xeon).", "r²SCAN relaxation, 127 runs (162 atoms): 112 to 1,257 s each on 16 vCPUs (AMD EPYC, Intel Xeon).", "HSE06 single point, 4 runs (162 atoms): 539 to 985 s each on 16 vCPUs (AMD EPYC, Intel Xeon)."]}